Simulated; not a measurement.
{"formula": "RbK3O(NO2)2", "space_group": "Immm", "property": "band gap", "method": {"name": "HSE06, without phonons or spin–orbit coupling, but for the values that name the coupling", "program": "dft", "known_error": "In our tests on 150 semiconductors to which it gave 1 to 4 eV, HSE06 missed the measured gap by 0.3 eV on average, and was up to about 1 eV too narrow in ionic ones."}, "notes": ["HSE06's band edges were sought on its k-mesh, at points where the ground state's bands lie at or near their edges, and where its own levels pointed to a narrower gap. So a place that symmetry doesn't fix is usually taken from those bands, and is only rough.", "The change that spin–orbit coupling makes to the gap is from HSE06 made self-consistent with it.", "Coordinates of k are in the reciprocal axes of the conventional cell."], "values": {"band_gap_eV": 1.39, "gap_type": "indirect", "valence_top_at": "Γ", "conduction_bottom_at": "near k = (0.43, 0, 1)", "least_direct_gap_eV": 1.42, "least_direct_gap_at": "Γ", "band_gap_with_spin_orbit_eV": 1.39, "least_direct_gap_with_spin_orbit_eV": 1.42}, "structure": {"cell": {"a": 5.082, "b": 5.525, "c": 15.702}, "sites": [["Rb", "2a", 0, 0, 0], ["K", "2c", 0.5, 0.5, 0], ["K", "4j", 0.5, 0, 0.3361], ["N", "4j", 0.5, 0, 0.1211], ["O", "2d", 0.5, 0, 0.5], ["O", "8l", 0, 0.3067, 0.3364]], "relaxed_in": "r²SCAN", "starting_structure": "a calculated one, made by putting other elements into a structure from the Materials Project or the Crystallography Open Database and relaxing it with the learned potential PET-OMat"}, "ground_state": {"method": "r²SCAN", "program": "dft", "energy_above_hull_meV_per_atom": 60, "band_gap_eV": 0.09, "magnetic_order": "none"}, "run_times": {"this_property": ["HSE06 single point with band energies, 2 runs (11 atoms): 20 s (48 k-points, bands at 4 k-points) and 24 s (72 k-points, bands at 3 k-points) on 16 vCPUs (Intel Xeon).", "r²SCAN+SOC single point with band energies (11 atoms, 144 k-points, with a search for the band edges over many further k-points): 21 s on 16 vCPUs (Intel Xeon).", "HSE06+SOC single point with band energies (11 atoms, 48 k-points, bands at 1 k-point): 1.9 min on 16 vCPUs (Intel Xeon).", "Together these used 47 vCPU-minutes."]}}